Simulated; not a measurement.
{"guest": "Ir", "face": "TiN(100)", "about": "Ir in place of Ti, from the face inwards. That bears on whether it gathers at the face of a growing film of TiN, or is buried in it.", "method": "Plane-wave PAW DFT in VASP 6.6.1, with its usual datasets at 450 eV. rev-vdW-DF2 made the structures, from the proposals of the learned potential PET-MAD. RPBE, BEEF-vdW and r²SCAN+rVV10 are single points on those, with all lengths scaled to each one's own lattice. The face is an ideal one, in a small cell with no other defect, and energies are electronic unless they say otherwise. The slab is Ti48N48, 10.6 Å thick with its lowest 32 atoms held, in a cell of 0.72 nm² by 24.1 Å. Its k-mesh is 3×3 for structures and 4×4 shifted for energies, which are extrapolated from a Gaussian smearing of 0.2 eV, and have a dipole correction. The slab's runs have no spin, and each state was tested for a magnet from one start in rev-vdW-DF2. Against rev-vdW-DF2's, lengths are +1.1% in RPBE, +0.6% in BEEF-vdW, +0.0% in r²SCAN+rVV10. The guest is counted from solid Ir, and the atom that it replaces from solid Ti, which needn't be in equilibrium with this compound.", "search": "One Ti atom was replaced in each of 3 of its planes. At each site, PET-MAD relaxed 32 starts up to 1.5 Å off the site, and DFT the lowest one or two that stayed within 2.4 Å of it and left the other atoms on theirs. Any structure in which whole planes of the film had slid was set aside, even if lower, since these values are for the unfaulted film. The guest may be lower between the atoms, on top of the face, or where a neighbour has filled the site, none of which is sought here, and nor is any barrier.", "known_errors": ["Our check against measurements, mostly quoted ones, had only lone atoms in pure metals, with no halogen and only two on a lattice site. It added the interstitials' zero-point energies. For the deepest H's energy against the enthalpy of solution in the bulk, in 14 cases (H), rev-vdW-DF2 was off by a mean 0.11 eV (24% of their mean size), and by 21% in the changes between them, which met our mark. The first figure is 42% in RPBE, 52% in BEEF-vdW and 23% in r²SCAN+rVV10. For the face's state against the deepest, beside the enthalpy of segregation, in 15 cases (C, S, Si and H), rev-vdW-DF2 was off by a mean 0.29 eV (23% of their mean size), and by 56% in the changes between them, which missed our mark. The first figure is 25% in RPBE, 25% in BEEF-vdW and 30% in r²SCAN+rVV10. Those on a lattice site were off by 0.70 eV (50%) and 0.75 eV (79%), against measurements that we had marked beforehand as weak.", "In random samples, the differences between a case's states and tops moved by a mean 0.01 eV (1% of their mean size) and at most 0.10 eV, in 174 cases, with two more k-points each way in rev-vdW-DF2. Lone atoms' formation energies then moved by a mean 0.01 eV (1% of their mean size) and at most 0.14 eV, in 171 cases. The Bader charges' grid wasn't tested.", "Our DFT code, a second code with its own datasets, differed on the energies between states and tops by a mean 0.02 eV (1% of their mean size) and at most 0.14 eV, in 122 cases, and in r²SCAN+rVV10 by a mean 0.02 eV (1% of their mean size) and at most 0.15 eV, in 122 cases. It didn't repeat the formation energies.", "On lattice sites, a larger slab moved those differences in rev-vdW-DF2 by a mean 0.11 eV (13% of their mean size) and at most 0.53 eV, in 18 cases, and the formation energies by a mean 0.09 eV (5% of their mean size) and at most 0.59 eV, in 20 cases.", "Between the atoms, a larger slab moved those differences in rev-vdW-DF2 by a mean 0.08 eV (4% of their mean size) and at most 0.37 eV, in 9 cases, and the formation energies by a mean 0.05 eV (4% of their mean size) and at most 0.20 eV, in 9 cases.", "With three times the starts, on the same potential, 1 of 119 states and 1 of 15 tops were new or over 0.05 eV lower."], "sites": [{"site_under_the_outermost_atoms_Å": 0.2, "the_guest_lies": "in the site", "formation_energy_eV": {"rev-vdW-DF2": 5.51, "RPBE": 5.18, "BEEF-vdW": 5.25, "r²SCAN+rVV10": 5.55, "range": "0.37 eV, 7% of their mean size", "signs": "agree"}, "energy_over_that_at_4.2_Å_eV": {"rev-vdW-DF2": -1.41, "RPBE": -1.46, "BEEF-vdW": -1.44, "r²SCAN+rVV10": -1.52, "range": "0.11 eV, 8% of their mean size", "signs": "agree"}, "in_rev-vdW-DF2": {"move_off_the_site_Å": 0.24, "height_over_the_clean_face's_outermost_atoms_Å": 0.07, "nearest_neighbours_Å": {"N": [2.16, 2.16, 2.16, 2.16, 2.46], "Ti": [2.99, 2.99, 3.0, 3.0, 3.01, 3.01]}, "bader_charge_e": 0.48, "largest_move_of_a_film_atom_Å": 0.25, "it_and_its_neighbours_Å": "Ir 0.00 0.00 0.07; N 0.00 2.16 0.04; N 2.16 0.00 0.04; N -2.16 0.00 0.04; N 0.00 -2.16 0.04; N 0.00 0.00 -2.39; Ti 2.11 2.11 -0.13; Ti -2.11 2.11 -0.14; Ti 2.11 -2.12 -0.14; Ti -2.11 -2.12 -0.14; Ti 0.00 2.01 -2.16; Ti 2.01 0.00 -2.16"}}, {"site_under_the_outermost_atoms_Å": 2.2, "the_guest_lies": "in the site", "formation_energy_eV": {"rev-vdW-DF2": 6.48, "RPBE": 6.21, "BEEF-vdW": 6.26, "r²SCAN+rVV10": 6.64, "range": "0.43 eV, 7% of their mean size", "signs": "agree"}, "energy_over_that_at_4.2_Å_eV": {"signs": "agree"}, "in_rev-vdW-DF2": {"move_off_the_site_Å": 0.17, "height_over_the_clean_face's_outermost_atoms_Å": -2.03, "nearest_neighbours_Å": {"N": [2.13, 2.13, 2.13, 2.13, 2.22, 2.33], "Ti": [2.82, 2.82, 2.82, 2.82]}, "bader_charge_e": 0.66, "largest_move_of_a_film_atom_Å": 0.29, "it_and_its_neighbours_Å": "Ir 0.00 0.00 -2.03; N 2.13 0.00 -2.10; N 0.00 2.13 -2.10; N 0.00 -2.13 -2.10; N -2.13 0.00 -2.10; N 0.00 0.00 -4.25; N 0.00 0.00 0.29; Ti 2.09 0.00 -0.13; Ti 0.00 2.09 -0.13; Ti 0.00 -2.09 -0.13; Ti -2.09 0.00 -0.13"}}, {"site_under_the_outermost_atoms_Å": 4.2, "the_guest_lies": "in the site", "formation_energy_eV": {"rev-vdW-DF2": 6.93, "RPBE": 6.64, "BEEF-vdW": 6.68, "r²SCAN+rVV10": 7.07, "range": "0.43 eV, 6% of their mean size", "signs": "agree"}, "in_rev-vdW-DF2": {"move_off_the_site_Å": 0.1, "height_over_the_clean_face's_outermost_atoms_Å": -4.34, "nearest_neighbours_Å": {"N": [2.1, 2.14, 2.14, 2.14, 2.14, 2.36], "Ti": [2.96, 2.96, 2.96, 2.96]}, "bader_charge_e": 0.76, "largest_move_of_a_film_atom_Å": 0.16, "it_and_its_neighbours_Å": "Ir 0.00 0.00 -4.34; N 0.00 0.00 -6.44; N 0.00 2.14 -4.27; N 2.14 0.00 -4.27; N -2.14 0.00 -4.27; N 0.00 -2.14 -4.27; N 0.00 0.00 -1.99; Ti 0.00 2.14 -6.39; Ti 2.14 0.00 -6.39; Ti -2.14 0.00 -6.39; Ti 0.00 -2.14 -6.39"}}], "run_times": ["rev-vdW-DF2 single points on a crystal at several volumes in VASP, 3 runs (1 to 2 atoms): 359 to 539 s each on 16 vCPUs (AMD EPYC).", "RPBE single points on a crystal at several volumes in VASP, 3 runs (1 to 2 atoms): 35 to 63 s each on 16 vCPUs (AMD EPYC).", "BEEF-vdW single points on a crystal at several volumes in VASP, 3 runs (1 to 2 atoms): 226 to 542 s each on 16 vCPUs (AMD EPYC, Intel Xeon).", "r²SCAN+rVV10 single points on a crystal at several volumes in VASP, 3 runs (1 to 2 atoms): 80 to 160 s each on 16 vCPUs (AMD EPYC).", "a search with the learned potential PET-MAD, 4 runs (96 atoms): 50 to 81 s each on 16 vCPUs (AMD EPYC, Intel Xeon).", "rev-vdW-DF2 relaxation of a slab in VASP, with the learned potential PET-MAD choosing the steps, 5 runs (96 atoms): 2,217 to 4,215 s each on 16 vCPUs (AMD EPYC, Intel Xeon).", "rev-vdW-DF2 single point on a slab in VASP, with Bader's charges by critic2, 4 runs (96 atoms): 1,274 to 1,598 s each on 16 vCPUs (AMD EPYC).", "RPBE, BEEF-vdW and r²SCAN+rVV10 single points on a slab in VASP, 4 runs (96 atoms): 4,751 to 6,830 s each on 16 vCPUs (AMD EPYC, Intel Xeon).", "rev-vdW-DF2 test for spin in VASP, 4 runs (96 atoms): 5,227 to 28,962 s each on 16 vCPUs (AMD EPYC)."]}